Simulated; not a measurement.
{"formula": "Ba2GaSn", "space_group": "P2_1/m", "property": "altermagnetism and spin splitting", "method": {"name": "r²SCAN", "program": "dft", "known_error": "Its classing of a given order agreed with a second analysis for all 137 antiferromagnets in our tests, so it is as sure as the calculated order and structure."}, "notes": ["These values belong to the calculated collinear order, which may well not be the real one, and another order would have others.", "The values leave out spin–orbit coupling.", "The remaining notes are on the crystal's structure and ground state.", "r²SCAN can choose the wrong magnetic order, or give one to a crystal that really has none."], "caution": "The crystal's structure or ground state is in some doubt; see the notes after the results.", "values": {"is_altermagnet": false, "largest_spin_moment_within_a_sphere_μB": 0.15}, "structure": {"cell": {"a": 6.914, "b": 4.609, "c": 10.033, "beta": 107.89}, "sites": [["Ba", "2e", 0.2026, 0.25, 0.425], ["Ba", "2e", 0.712, 0.25, 0.9365], ["Ga", "2e", 0.1537, 0.25, 0.7836], ["Sn", "2e", 0.6481, 0.25, 0.2832]], "relaxed_in": "r²SCAN", "starting_structure": "a calculated one from the Alexandria database"}, "ground_state": {"method": "r²SCAN", "program": "dft", "energy_above_hull_meV_per_atom": 45, "magnetic_order": "antiferromagnetic"}, "notes_on_the_results": {"notes": ["In the calculated order, spins are parallel out to 4.61 Å, and opposed in all of the Ga–Ga pairs at 5.86 Å and in all at 5.90 Å. The real crystal's pattern can be another.", "It isn't an altermagnet, since an inversion takes one spin's atoms to the other's, which makes the two spins' bands the same at every k-point. None of the orders that were searched is one.", "The remaining notes are on the crystal's structure and ground state.", "In r²SCAN, a gap as narrow as this crystal's is often half the real one, or less."]}}